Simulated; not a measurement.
{"formula": "La6Ir2TeSe3", "space_group": "C2/m", "property": "surface energy and work function", "of": {"face": "(1 1 -2)", "termination": "La6Ir2TeSe3, with La6Ir2TeSe3 at 3.08 Å beneath it as cut"}, "method": {"name": "r²SCAN+rVV10 on a slab", "program": "dft", "known_error": "In our r²SCAN tests, work functions were 0.2 eV too low on average and up to 0.7 (37 faces of 16 crystals), and five elements' mean surface energies within 21% of measurement; compounds' are untested."}, "notes": ["The surface stress is rough: in our test on one face of a metal, it went from 0.8 to 1.9 N/m with the mesh and the thickness.", "The cut breaks 5.3 La–Se (3.02 to 3.27 Å), 3.5 La–Ir (2.93 to 2.99 Å), 2.7 La–La (4.02 to 4.03 Å) and 1.8 La–Te (3.18 Å) bonds per nm², for the two new faces together.", "The slab is bare and stoichiometric. A learned potential (PET-OMat) chose its cut and starting positions, from which r²SCAN+rVV10 relaxed it. A reconstruction may have been missed, and no other thickness was tried.", "The values leave out spin–orbit coupling."], "structure": {"cell": {"a": 18.914, "b": 4.253, "c": 8.954, "beta": 104.97}, "sites": [["La", "4i", 0.1751, 0, 0.5732], ["La", "4i", 0.1755, 0, 0.1149], ["La", "4i", 0.485, 0, 0.7289], ["Ir", "4i", 0.3311, 0, 0.6643], ["Te", "2a", 0, 0, 0], ["Se", "2c", 0, 0, 0.5], ["Se", "4i", 0.3422, 0, 0.1606]], "relaxed_in": "r²SCAN+rVV10", "starting_structure": "a calculated one from the Alexandria database", "slab": {"atoms": 48, "thickness_A": 12.3, "surface_cell": {"a": 9.69, "b": 12.35, "gamma": 70.5}}}, "values": {"surface_energy_J_per_m2": 0.73, "work_function_eV": 2.96, "tensile_surface_stress_averaged_over_directions_N_per_m": 1.0, "outer_atoms_move_out_from_slab_middle_A": {"La": {"least": -0.28, "greatest": -0.02}, "Se": {"least": -0.06, "greatest": 0.12}, "Ir": -0.13, "Te": 0.36}}, "ground_state": {"method": "r²SCAN+rVV10", "program": "dft", "energy_above_hull_meV_per_atom": 22, "magnetic_order": "none"}, "run_times": {"this_property": ["The learned potential PET-OMat, first guess at the structure, which DFT may not use (12 atoms): 11 s on 4 vCPUs (AMD EPYC).", "The learned potential PET-OMat, screening and relaxations of candidate slabs, 3 runs (at most 112 atoms): from 40 s (1 face) to 4.9 min (16 faces) on 16 vCPUs (AMD EPYC), summing to 6.4 min.", "r²SCAN+rVV10 relaxation in a fixed cell, 4 runs (cell with vacuum): from 2.1 min (24 atoms, 45 k-points, 5 steps) to 4.4 min (48 atoms, 20 k-points, 5 steps) on 16 vCPUs (Intel Xeon), summing to 12 min.", "r²SCAN+rVV10 single point, 8 runs: from 79 s (24 atoms, 91 k-points, cell with vacuum) to 4.4 min (48 atoms, 42 k-points, cell with vacuum) on 16 vCPUs, summing to 19 min.", "Together these used 10 vCPU-hours.", "These runs were for 4 cuts of its faces together."]}}